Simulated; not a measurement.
{"formula": "BaCaSn2O6", "space_group": "Pmn2_1", "property": "surface energy and band edges", "of": {"face": "(0 1 1)", "terminations": ["3 O, with Sn4O3 at 0.33 Å beneath it as cut", "Ca, with Ba2O4 at 0.27 Å beneath it as cut"]}, "method": {"name": "r²SCAN on a slab", "program": "dft"}, "notes": ["The slab's two sides differ, so its energy and stress are their means, and any pair of numbers is in the order of the terminations.", "The slab is bare and stoichiometric. A learned potential (PET-OMat) chose its cut.", "The values leave out spin–orbit coupling.", "The remaining notes are on the crystal's structure and ground state.", "The gap of an oxide of Zn, Cd, In or tetravalent Sn in r²SCAN is often half the real one."], "caution": "Some of these results are doubtful; see the notes after them.", "values": {"mean_surface_energy_J_per_m2": null, "ionisation_energy_eV": null, "electron_affinity_eV": null}, "structure": {"cell": {"a": 8.077, "b": 5.786, "c": 5.717}, "sites": [["Ba", "2a", 0, 0.2429, 0], ["Ca", "2a", 0, 0.702, 0.4816], ["Sn", "4b", 0.2489, 0.7552, 0.998], ["O", "2a", 0, 0.2803, 0.5459], ["O", "2a", 0, 0.7591, 0.9039], ["O", "4b", 0.2039, 0.9614, 0.2895], ["O", "4b", 0.2177, 0.4923, 0.2402]], "relaxed_in": "r²SCAN", "starting_structure": "a calculated one from the Open Quantum Materials Database", "slab": {"atoms": 100, "thickness_A": 20.3, "surface_cell": {"a": 8.08, "b": 8.13, "gamma": 90.0}}}, "ground_state": {"method": "r²SCAN", "program": "dft", "energy_above_hull_meV_per_atom": 46, "magnetic_order": "none"}, "notes_on_the_results": {"notes": ["As cut, the slab has an electric field inside, from a polar cut or from charge that passes between its sides, and it wasn't relaxed. Another termination of this face needn't have one. Such a field tilts a slab's levels, and makes its energy depend on its thickness. So its figures are unreliable, and none is given as a value.", "The cut breaks 12.2 Ba–O (2.61 to 3.12 Å), 7.6 Ca–O (2.47 to 2.54 Å) and 6.1 Sn–O (2.07 to 2.08 Å) bonds per nm², for the two new faces together."], "on_the_method": {"known_error": "None applies, since it gives no value."}}, "run_times": {"this_property": ["The learned potential PET-OMat, first guess at the structure, which DFT may not use (20 atoms): 15 s on 4 vCPUs (AMD EPYC).", "The learned potential PET-OMat, screening and relaxations of candidate slabs, 4 runs (at most 128 atoms): from 2.0 min (1 face) to 9.6 min (12 faces) on 16 vCPUs (AMD EPYC), summing to 17 min.", "r²SCAN relaxation in a fixed cell, 4 runs (cell with vacuum): from 15 s (40 atoms, 9 k-points, 6 steps) to 79 s (60 atoms, 9 k-points, 5 steps) on 16 vCPUs, summing to 2.6 min.", "r²SCAN single point, 6 runs: from 16 s (20 atoms, 60 k-points) to 1.7 min (40 atoms, 6 k-points, cell with vacuum) on 4 vCPUs (Intel Xeon), summing to 4.0 min.", "r²SCAN single point, 12 runs: from 9 s (40 atoms, 9 k-points, cell with vacuum) to 5.5 min (100 atoms, 49 k-points, cell with vacuum) on 16 vCPUs, summing to 16 min.", "r²SCAN single point with band energies, 2 runs (60 atoms, cell with vacuum): 48 s (12 k-points, bands at 22 k-points) and 2.3 min (16 k-points, bands at 38 k-points) on 16 vCPUs.", "r²SCAN single point with band energies, 2 runs (20 atoms, bands at 1 k-point): 21 s (32 k-points) and 23 s (36 k-points) on 4 vCPUs (Intel Xeon).", "HSE06 single point with band energies (20 atoms, 32 k-points, bands at 1 k-point): 47 s on 16 vCPUs (AMD EPYC).", "HSE06 single point, 2 runs (40 atoms, cell with vacuum): 1.9 min (6 k-points) and 3.2 min (9 k-points) on 16 vCPUs (Intel Xeon).", "Together these used 12 vCPU-hours.", "These runs were for 5 cuts of its faces together."]}}